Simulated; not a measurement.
{"formula": "BaZnGe", "space_group": "P6_3/mmc", "property": "electric field gradients and quadrupole couplings", "method": {"name": "r²SCAN", "program": "dft", "known_error": "In our tests on 74 crystals, 83 quadrupole couplings of various elements lay typically 10% from the measured ones, and within 25% four times in five, though small ones can be far off."}, "notes": ["The gradients are for atoms at rest. Vzz is the tensor's principal value of largest size. A coupling is the size of eQVzz/h, for the isotope's tabulated quadrupole moment Q (Stone, IAEA, INDC(NDS)-0833, 2021)."], "caution": "Some of these results are doubtful; see the notes after them.", "values": {"sites": {"Ba": {"Vzz_1e21_V_per_m2": -5.53, "asymmetry": 0.0, "isotope": "137Ba", "quadrupole_coupling_size_MHz": 31.5, "highest_NQR_line_MHz": 15.8}, "Zn": {"Vzz_1e21_V_per_m2": 10.6, "asymmetry": 0.0, "Vzz_axis": "along c", "isotope": "67Zn", "quadrupole_coupling_size_MHz": 31.2, "highest_NQR_line_MHz": 9.35}, "Ge": {"Vzz_1e21_V_per_m2": -4.06, "asymmetry": 0.0, "isotope": "73Ge", "quadrupole_coupling_size_MHz": 19.2, "highest_NQR_line_MHz": 3.21}}}, "structure": {"cell": {"a": 4.423, "c": 9.784}, "sites": [["Ba", "2a", 0, 0, 0], ["Zn", "2c", "1/3", "2/3", 0.25], ["Ge", "2d", "1/3", "2/3", 0.75]], "relaxed_in": "r²SCAN", "starting_structure": "a measured one from the Crystallography Open Database"}, "ground_state": {"method": "r²SCAN", "program": "dft", "energy_above_hull_meV_per_atom": 0, "magnetic_order": "none"}, "notes_on_the_results": {"notes": ["At Ba and Ge, a coarser mesh of k-points may change the gradient by up to a quarter, or by 0.04 × 10²¹ V/m² where it is small."]}, "run_times": {"this_property": ["r²SCAN single point with electric field gradients (6 atoms, 3,249 k-points): 6 s on 16 vCPUs (AMD EPYC).", "r²SCAN single point with electric field gradients (6 atoms, 1,575 k-points): 15 s on 4 vCPUs (AMD EPYC).", "Together these used 2.6 vCPU-minutes."]}}